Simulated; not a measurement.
{"formula": "C11H9ClO4", "space_group": "P2_1", "property": "refractive index and optical absorption", "method": {"name": "r²SCAN+rVV10 by independent particles, moved to HSE06's gap, without excitons, local fields, phonons or spin–orbit coupling", "program": "dft", "known_error": "In our tests on three crystals of molecules or rare-gas atoms the refractive index was 6 to 9% too high, partly because their relaxed cells are denser than the measured ones."}, "notes": ["Local fields, which are strong in a molecule or a molecular ion, would lower the index most along its bonds, and can halve the birefringence, though they hardly changed a carbonate's.", "The onsets rest on HSE06's gap, which is too narrow in such crystals, and leave out excitons, which lower a real edge and so take back much of that error, or reverse it. In our two tests, that gap lay 0.3 and 0.4 eV above the measured edge of absorption.", "Coordinates of k are in the reciprocal axes of the conventional cell.", "The remaining notes are on the crystal's structure and ground state.", "In a crystal of molecules, the gap in r²SCAN+rVV10 was typically 35 to 45% narrower than by G₀W₀ in our tests."], "structure": {"cell": {"a": 3.7, "b": 11.009, "c": 11.633, "beta": 94.69}, "sites": [["C", "2a", 0.0393, 0, 0.1014], ["C", "2a", 0.0576, 0.3999, 0.8373], ["C", "2a", 0.0823, 0.5027, 0.0149], ["C", "2a", 0.1479, 0.263, 0.7003], ["C", "2a", 0.2613, 0.3056, 0.8891], ["C", "2a", 0.2857, 0.408, 0.0696], ["C", "2a", 0.3389, 0.9043, 0.6085], ["C", "2a", 0.4023, 0.0627, 0.4765], ["C", "2a", 0.3749, 0.3048, 0.0041], ["C", "2a", 0.4222, 0.8609, 0.7276], ["C", "2a", 0.3948, 0.4281, 0.1898], ["H", "2a", 0.0572, 0.6975, 0.3322], ["H", "2a", 0.0132, 0.5799, 0.0666], ["H", "2a", 0.1134, 0.0697, 0.4514], ["H", "2a", 0.2046, 0.0719, 0.1413], ["H", "2a", 0.3497, 0.2789, 0.6386], ["H", "2a", 0.3164, 0.5164, 0.2207], ["H", "2a", 0.5263, 0.0017, 0.4173], ["H", "2a", 0.463, 0.731, 0.9586], ["H", "2a", 0.5292, 0.1517, 0.4774], ["O", "2a", 0.024, 0.8764, 0.276], ["O", "2a", 0.1766, 0.8455, 0.5323], ["O", "2a", 0.3228, 0.2198, 0.8077], ["O", "2a", 0.4625, 0.0174, 0.5928], ["Cl", "2a", 0.2646, 0.7157, 0.7494]], "relaxed_in": "r²SCAN+rVV10", "starting_structure": "a measured one from the Crystallography Open Database"}, "values": {"refractive_index_at_long_wavelengths": 1.89, "electronic_permittivity": 3.66, "refractive_index_at_589_nm": 2.04, "refractive_index_at_589_nm_by_polarisation": {"at 19° from a": 1.66, "along b": 1.86, "at 24° from c": 2.6}, "birefringence_at_long_wavelengths": 0.641, "birefringence_at_589_nm": 0.942, "abbe_number": 5.5, "onset_of_direct_absorption_at_1_per_μm_eV": 2.93, "onset_above_band_gap_eV": 0.0, "onset_of_direct_absorption_at_10_per_μm_eV": 2.95, "direct_absorption_at_589_nm_per_μm": 0, "efficiency_of_an_ideal_solar_cell_0.5_μm_thick_by_direct_absorption_percent": 5.3}, "ground_state": {"method": "r²SCAN+rVV10", "program": "dft", "energy_above_hull_meV_per_atom": 302, "magnetic_order": "none"}, "notes_on_the_results": {"notes": ["Every transition is moved up by 0.68 eV, which makes the least direct gap 2.93 eV, as in HSE06. That is also its band gap.", "The transition across r²SCAN+rVV10's least direct gap, at the zone-boundary point k = (0, 0, 0.5), is allowed: its Kane energy 2|p|²/m is 1.33 eV, as a mean over polarisations. That is summed over the 2 transitions within about 0.03 eV of the lowest. Another strong transition lies only 0.06 eV higher, and isn't counted.", "Some polarisation reaches 1 per μm at 2.93 eV, but from 3.78 to 4.00 eV none does, and only at 4.21 eV do they all. The first polarisation lies at 38° from c and the last along b, 90° apart. In between, the strongest absorption falls back to 0.00 per μm, at 3.86 eV.", "Up to 10 eV, the mean ε₂, smoothed by 0.1 eV, has 7 peaks, of which the lowest in energy and the most prominent are 5.0 at 3.1 eV, 5.0 at 3.6 eV, 1.9 at 5.0 eV and 2.0 at 5.9 eV.", "The mean indices, the absorption, its onsets and the efficiency are from n and k averaged over the three principal polarisations, whose permittivities are the eigenvalues of the complex tensor. The electronic permittivity is the mean of those eigenvalues in the static limit, and so needn't be the mean index squared.", "Sunlight (AM1.5G) offers 2.3 mA/cm² above the band gap of 2.93 eV, of which a film 500 nm thick on a mirror, with no reflection at its front, absorbs 2.2. With only the radiative loss of a perfect absorber with that gap, a film's efficiency would be 5.3%.", "At photon energies where a polarisation has a negative ε₁ and an ε₂ under 0.05, it reflects light and hardly absorbs it, so its k counts as zero in the absorption, the onsets and the efficiency.", "The remaining notes are on the crystal's structure and ground state.", "Its volume ends 8% smaller than in the measured structure from which it began. The calculation leaves out thermal and zero-point expansion."]}, "run_times": {"this_property": ["HSE06 single point with band energies (50 atoms, 24 k-points, bands at 4 k-points): 42 s on 16 vCPUs (AMD EPYC).", "r²SCAN+rVV10 single point with independent-particle optics (50 atoms, 40 k-points, 20-point k-mesh for the optics, 201 bands, k·p interpolation between the k-points): 37 s on 16 vCPUs (AMD EPYC).", "r²SCAN+rVV10 single point with independent-particle optics (50 atoms, 40 k-points, 1 k-point for the optics, 65 empty bands): 24 s on 16 vCPUs (AMD EPYC).", "Together these used 27 vCPU-minutes."]}}